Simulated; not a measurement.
{"formula": "Eu3GdAl8", "space_group": "R3m", "property": "Mössbauer parameters", "of": {"nucleus": "151Eu"}, "method": {"name": "r²SCAN", "program": "dft", "known_error": "In our tests its isomer shifts missed 26 measured ones by 1.3 mm/s on average, of a range of 14."}, "notes": ["The parameters are for atoms at rest. Velocities are for the γ ray of 21.54 keV. The coupling is eQVzz, for the ground level's tabulated quadrupole moment Q of +903 mb (Stone, IAEA, INDC(NDS)-0833, 2021). A site's number counts its element's sites in the structure's order.", "The isomer shift is against EuF₃, from the density at the nucleus by a straight line that is fitted to the measured shifts of 26 sites. It spreads the shifts of Eu(II) about half as widely again as they are measured. For Eu(III) it has held only in oxides and a fluoride. Beside Cl and Br, r²SCAN left that ion partly divalent, and its shift 4 mm/s too low. We haven't compared this nucleus's calculated couplings with measured ones.", "Spin–orbit coupling is left out, which can move the gradients at and beside Eu and Gd. In our tests it moved some heavy elements' by next to nothing, and Bi's in Bi₂Se₃ by over half.", "The gradients are those of the magnetic state, whose order, uneven filling of the orbitals or slight distortion can give a site a gradient or an asymmetry that the structure's symmetry forbids.", "In a metal, Eu that is really trivalent or of intermediate valence can come out too nearly divalent, with a shift that is several mm/s too low.", "The remaining notes are on the crystal's structure and ground state.", "r²SCAN puts Eu's filled 4f levels too high, which narrows the gap of a compound of divalent Eu or closes it, and its volume can be 5% too small.", "r²SCAN can choose the wrong magnetic order in a metal."], "values": {"sites": {"Eu1": {"isomer_shift_mm_per_s": -6.0, "quadrupole_coupling_mm_per_s": 6.88, "Vzz_1e21_V_per_m2": 5.47, "asymmetry": 0, "Vzz_axis": "along c (towards a neighbouring Eu)"}, "Eu2": {"isomer_shift_mm_per_s": -6.5, "quadrupole_coupling_mm_per_s": 1.9, "Vzz_1e21_V_per_m2": 1.51, "asymmetry": 0, "Vzz_axis": "along c (towards a neighbouring Eu)"}, "Eu3": {"isomer_shift_mm_per_s": -6.5, "quadrupole_coupling_mm_per_s": -2.15, "Vzz_1e21_V_per_m2": -1.71, "asymmetry": 0, "Vzz_axis": "along c (towards a neighbouring Gd)"}}, "mean_isomer_shift_mm_per_s": -6.3}, "structure": {"cell": {"a": 5.662, "c": 27.63}, "sites": [["Eu", "3a", 0, 0, 0], ["Eu", "3a", 0, 0, 0.124], ["Eu", "3a", 0, 0, 0.4982], ["Gd", "3a", 0, 0, 0.6237], ["Al", "3a", 0, 0, 0.3116], ["Al", "3a", 0, 0, 0.8112], ["Al", "9b", 0.1661, 0.8339, 0.896], ["Al", "9b", 0.1674, 0.8326, 0.3936]], "relaxed_in": "r²SCAN", "starting_structure": "a guess, made by putting other elements into another crystal's structure, and relaxing or resizing it with learned potentials"}, "ground_state": {"method": "r²SCAN", "program": "dft", "energy_above_hull_meV_per_atom": 6, "magnetic_order": "antiferromagnetic"}, "notes_on_the_results": {"notes": ["No hyperfine field is given, since in our tests at Eu and Gd its contact part was 3 to 8 times the whole measured field."]}, "run_times": {"this_property": ["r²SCAN single point with electric field gradients, 2 runs (24 atoms, spin-polarised): 1.7 min (196 k-points) and 3.2 min (432 k-points) on 16 vCPUs (Intel Xeon)."]}}